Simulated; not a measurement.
{"series": "insertion in a surface bond, as the reaction changes (crystal: 4H-SiC; face: (11-20); cover of the other sites: H; at a surface Si atom)", "what_changes": "the reaction", "about": "These values are gathered from the members' own records, and the series may have further members that aren't given here. A pair of members is compared in the methods that have both. The methods disagree on it if two put it in opposite orders, each by more than any stated margin, and it's otherwise too close to tell if one is within that margin. Signs are counted likewise. A percentage is null where the mean size is within the margin. Agreement between methods doesn't show that they're right.", "quantities": [{"quantity": "the barrier from the lowest earlier minimum on the surface to the saddle, in eV", "methods_and_checks": ["Plane-wave PAW DFT on slabs in the DFT code, with no zero-point terms. A learned potential proposed the structures, r²SCAN+rVV10 converged them, and any other method is a single point on those. This sort of step hasn't been checked against measurements. Where 17 of our saddles' energies from the gas were set against experiments, mostly for small molecules on silicon and metals, r²SCAN+rVV10 was off by 0.38 eV on average (70% of their mean size), and too low in 16. On the same structures the error was 0.30 eV (55%) in rev-vdW-DF2, 0.28 eV (51%) in RPBE. RPBE has no dispersion term, so can put a state that dispersion binds, as it does a large adsorbed molecule, far too high. The methods' agreement is therefore also counted without it. A value “on a cluster” is a hybrid's on the slab, corrected to the named method on a cluster that is cut from it, and so isn't independent of that hybrid's."], "members": [{"member": "SiCl₂(g) + H* → SiHCl₂*", "r²SCAN+rVV10": 0.78, "CCSD(T) on a cluster": 0.9, "HSE06-D3(BJ)": 0.8, "rev-vdW-DF2": 0.9, "RPBE": 1.03, "ωB97M-V": 0.97}, {"member": "SiHCl(g) + H* → SiH₂Cl*", "r²SCAN+rVV10": 0.29, "CCSD(T) on a cluster": 0.41, "HSE06-D3(BJ)": 0.34, "rev-vdW-DF2": 0.38, "RPBE": 0.45, "ωB97M-V": 0.46}, {"member": "SiH₂(g) + H* → SiH₃*", "note": "Its own record lists a doubt.", "r²SCAN+rVV10": 0.05, "CCSD(T) on a cluster": 0.14, "HSE06-D3(BJ)": 0.09, "rev-vdW-DF2": 0.09, "RPBE": 0.11, "ωB97M-V": 0.17}], "agreement": {"margin": 0.03, "all methods but CCSD(T) on a cluster and RPBE": {"on_each_member's_sign": {"agree": 3, "disagree": 0}, "on_each_pair's_order": {"agree": 3, "disagree": 0}}, "all methods": {"on_each_member's_sign": {"agree": 3, "disagree": 0}, "on_each_pair's_order": {"agree": 3, "disagree": 0}}, "HSE06-D3(BJ) against r²SCAN+rVV10": {"on_each_member's_sign": {"agree": 3, "disagree": 0}, "on_each_pair's_order": {"agree": 3, "disagree": 0}, "mean_difference": 0.0367, "mean_absolute_difference_as_percent_of_the_mean_size": 9.8, "mean_absolute_difference_in_changes_between_members_as_percent_of_their_mean_size": 4.1}, "rev-vdW-DF2 against r²SCAN+rVV10": {"on_each_member's_sign": {"agree": 3, "disagree": 0}, "on_each_pair's_order": {"agree": 3, "disagree": 0}, "mean_difference": 0.0833, "mean_absolute_difference_as_percent_of_the_mean_size": 22.3, "mean_absolute_difference_in_changes_between_members_as_percent_of_their_mean_size": 11.0}, "ωB97M-V against r²SCAN+rVV10": {"on_each_member's_sign": {"agree": 3, "disagree": 0}, "on_each_pair's_order": {"agree": 3, "disagree": 0}, "mean_difference": 0.16, "mean_absolute_difference_as_percent_of_the_mean_size": 42.9, "mean_absolute_difference_in_changes_between_members_as_percent_of_their_mean_size": 9.6}, "CCSD(T) on a cluster against r²SCAN+rVV10": {"on_each_member's_sign": {"agree": 3, "disagree": 0}, "on_each_pair's_order": {"agree": 3, "disagree": 0}, "mean_difference": 0.11, "mean_absolute_difference_as_percent_of_the_mean_size": 29.5, "mean_absolute_difference_in_changes_between_members_as_percent_of_their_mean_size": 4.1}, "RPBE against r²SCAN+rVV10": {"on_each_member's_sign": {"agree": 3, "disagree": 0}, "on_each_pair's_order": {"agree": 3, "disagree": 0}, "mean_difference": 0.157, "mean_absolute_difference_as_percent_of_the_mean_size": 42.0, "mean_absolute_difference_in_changes_between_members_as_percent_of_their_mean_size": 26.0}}}, {"quantity": "the largest rise on the whole way from the reactants to the products, any desorption included, in eV", "methods_and_checks": ["Plane-wave PAW DFT on slabs in the DFT code, with no zero-point terms. A learned potential proposed the structures, r²SCAN+rVV10 converged them, and any other method is a single point on those. This sort of step hasn't been checked against measurements. Where 17 of our saddles' energies from the gas were set against experiments, mostly for small molecules on silicon and metals, r²SCAN+rVV10 was off by 0.38 eV on average (70% of their mean size), and too low in 16. On the same structures the error was 0.30 eV (55%) in rev-vdW-DF2, 0.28 eV (51%) in RPBE. RPBE has no dispersion term, so can put a state that dispersion binds, as it does a large adsorbed molecule, far too high. The methods' agreement is therefore also counted without it. A value “on a cluster” is a hybrid's on the slab, corrected to the named method on a cluster that is cut from it, and so isn't independent of that hybrid's."], "members": [{"member": "SiCl₂(g) + H* → SiHCl₂*", "r²SCAN+rVV10": 0.78, "CCSD(T) on a cluster": 0.9, "HSE06-D3(BJ)": 0.8, "rev-vdW-DF2": 0.9, "RPBE": 1.09, "ωB97M-V": 0.97}, {"member": "SiHCl(g) + H* → SiH₂Cl*", "r²SCAN+rVV10": 0.29, "CCSD(T) on a cluster": 0.41, "HSE06-D3(BJ)": 0.34, "rev-vdW-DF2": 0.38, "RPBE": 0.45, "ωB97M-V": 0.46}, {"member": "SiH₂(g) + H* → SiH₃*", "note": "Its own record lists a doubt.", "r²SCAN+rVV10": 0.05, "CCSD(T) on a cluster": 0.14, "HSE06-D3(BJ)": 0.09, "rev-vdW-DF2": 0.09, "RPBE": 0.11, "ωB97M-V": 0.17}], "agreement": {"margin": 0.03, "all methods but CCSD(T) on a cluster and RPBE": {"on_each_member's_sign": {"agree": 3, "disagree": 0}, "on_each_pair's_order": {"agree": 3, "disagree": 0}}, "all methods": {"on_each_member's_sign": {"agree": 3, "disagree": 0}, "on_each_pair's_order": {"agree": 3, "disagree": 0}}, "HSE06-D3(BJ) against r²SCAN+rVV10": {"on_each_member's_sign": {"agree": 3, "disagree": 0}, "on_each_pair's_order": {"agree": 3, "disagree": 0}, "mean_difference": 0.0367, "mean_absolute_difference_as_percent_of_the_mean_size": 9.8, "mean_absolute_difference_in_changes_between_members_as_percent_of_their_mean_size": 4.1}, "rev-vdW-DF2 against r²SCAN+rVV10": {"on_each_member's_sign": {"agree": 3, "disagree": 0}, "on_each_pair's_order": {"agree": 3, "disagree": 0}, "mean_difference": 0.0833, "mean_absolute_difference_as_percent_of_the_mean_size": 22.3, "mean_absolute_difference_in_changes_between_members_as_percent_of_their_mean_size": 11.0}, "ωB97M-V against r²SCAN+rVV10": {"on_each_member's_sign": {"agree": 3, "disagree": 0}, "on_each_pair's_order": {"agree": 3, "disagree": 0}, "mean_difference": 0.16, "mean_absolute_difference_as_percent_of_the_mean_size": 42.9, "mean_absolute_difference_in_changes_between_members_as_percent_of_their_mean_size": 9.6}, "CCSD(T) on a cluster against r²SCAN+rVV10": {"on_each_member's_sign": {"agree": 3, "disagree": 0}, "on_each_pair's_order": {"agree": 3, "disagree": 0}, "mean_difference": 0.11, "mean_absolute_difference_as_percent_of_the_mean_size": 29.5, "mean_absolute_difference_in_changes_between_members_as_percent_of_their_mean_size": 4.1}, "RPBE against r²SCAN+rVV10": {"on_each_member's_sign": {"agree": 3, "disagree": 0}, "on_each_pair's_order": {"agree": 3, "disagree": 0}, "mean_difference": 0.177, "mean_absolute_difference_as_percent_of_the_mean_size": 47.3, "mean_absolute_difference_in_changes_between_members_as_percent_of_their_mean_size": 34.2}}}, {"quantity": "the saddle's energy from the gas, in eV", "methods_and_checks": ["Plane-wave PAW DFT on slabs in the DFT code, with no zero-point terms. A learned potential proposed the structures, r²SCAN+rVV10 converged them, and any other method is a single point on those. This sort of step hasn't been checked against measurements. Where 17 of our saddles' energies from the gas were set against experiments, mostly for small molecules on silicon and metals, r²SCAN+rVV10 was off by 0.38 eV on average (70% of their mean size), and too low in 16. On the same structures the error was 0.30 eV (55%) in rev-vdW-DF2, 0.28 eV (51%) in RPBE. RPBE has no dispersion term, so can put a state that dispersion binds, as it does a large adsorbed molecule, far too high. The methods' agreement is therefore also counted without it. A value “on a cluster” is a hybrid's on the slab, corrected to the named method on a cluster that is cut from it, and so isn't independent of that hybrid's."], "members": [{"member": "SiCl₂(g) + H* → SiHCl₂*", "r²SCAN+rVV10": 0.19, "CCSD(T) on a cluster": 0.42, "HSE06-D3(BJ)": 0.04, "rev-vdW-DF2": 0.36, "RPBE": 1.09, "ωB97M-V": 0.46}, {"member": "SiHCl(g) + H* → SiH₂Cl*", "r²SCAN+rVV10": -0.54, "CCSD(T) on a cluster": -0.22, "HSE06-D3(BJ)": -0.63, "rev-vdW-DF2": -0.36, "RPBE": 0.24, "ωB97M-V": -0.22}, {"member": "SiH₂(g) + H* → SiH₃*", "note": "Its own record lists a doubt.", "r²SCAN+rVV10": -1.02, "CCSD(T) on a cluster": -0.66, "HSE06-D3(BJ)": -1.08, "rev-vdW-DF2": -0.87, "RPBE": -0.4, "ωB97M-V": -0.68}], "agreement": {"margin": 0.03, "all methods but CCSD(T) on a cluster and RPBE": {"on_each_member's_sign": {"agree": 3, "disagree": 0}, "on_each_pair's_order": {"agree": 3, "disagree": 0}}, "all methods": {"on_each_member's_sign": {"agree": 2, "disagree": 1}, "on_each_pair's_order": {"agree": 3, "disagree": 0}}, "HSE06-D3(BJ) against r²SCAN+rVV10": {"on_each_member's_sign": {"agree": 3, "disagree": 0}, "on_each_pair's_order": {"agree": 3, "disagree": 0}, "mean_difference": -0.1, "mean_absolute_difference_as_percent_of_the_mean_size": 17.1, "mean_absolute_difference_in_changes_between_members_as_percent_of_their_mean_size": 7.4}, "rev-vdW-DF2 against r²SCAN+rVV10": {"on_each_member's_sign": {"agree": 3, "disagree": 0}, "on_each_pair's_order": {"agree": 3, "disagree": 0}, "mean_difference": 0.167, "mean_absolute_difference_as_percent_of_the_mean_size": 28.6, "mean_absolute_difference_in_changes_between_members_as_percent_of_their_mean_size": 2.5}, "ωB97M-V against r²SCAN+rVV10": {"on_each_member's_sign": {"agree": 3, "disagree": 0}, "on_each_pair's_order": {"agree": 3, "disagree": 0}, "mean_difference": 0.31, "mean_absolute_difference_as_percent_of_the_mean_size": 53.1, "mean_absolute_difference_in_changes_between_members_as_percent_of_their_mean_size": 5.8}, "CCSD(T) on a cluster against r²SCAN+rVV10": {"on_each_member's_sign": {"agree": 3, "disagree": 0}, "on_each_pair's_order": {"agree": 3, "disagree": 0}, "mean_difference": 0.303, "mean_absolute_difference_as_percent_of_the_mean_size": 52.0, "mean_absolute_difference_in_changes_between_members_as_percent_of_their_mean_size": 10.7}, "RPBE against r²SCAN+rVV10": {"on_each_member's_sign": {"agree": 2, "disagree": 1}, "on_each_pair's_order": {"agree": 3, "disagree": 0}, "mean_difference": 0.767, "mean_absolute_difference_as_percent_of_the_mean_size": 131.4, "mean_absolute_difference_in_changes_between_members_as_percent_of_their_mean_size": 23.1}}}, {"quantity": "the adsorption energy, in eV", "methods_and_checks": ["Plane-wave PAW DFT on slabs in the DFT code, with no zero-point terms. A learned potential proposed the structures, r²SCAN+rVV10 converged them, and any other method is a single point on those. This sort of step hasn't been checked against measurements. Where 17 of our saddles' energies from the gas were set against experiments, mostly for small molecules on silicon and metals, r²SCAN+rVV10 was off by 0.38 eV on average (70% of their mean size), and too low in 16. On the same structures the error was 0.30 eV (55%) in rev-vdW-DF2, 0.28 eV (51%) in RPBE. RPBE has no dispersion term, so can put a state that dispersion binds, as it does a large adsorbed molecule, far too high. The methods' agreement is therefore also counted without it. A value “on a cluster” is a hybrid's on the slab, corrected to the named method on a cluster that is cut from it, and so isn't independent of that hybrid's."], "members": [{"member": "SiCl₂(g) + H* → SiHCl₂*", "r²SCAN+rVV10": -0.59, "CCSD(T) on a cluster": -0.48, "HSE06-D3(BJ)": -0.76, "rev-vdW-DF2": -0.54, "RPBE": 0.06, "ωB97M-V": -0.52}, {"member": "SiHCl(g) + H* → SiH₂Cl*", "r²SCAN+rVV10": -0.82, "CCSD(T) on a cluster": -0.63, "HSE06-D3(BJ)": -0.97, "rev-vdW-DF2": -0.73, "RPBE": -0.21, "ωB97M-V": -0.67}, {"member": "SiH₂(g) + H* → SiH₃*", "note": "Its own record lists a doubt.", "r²SCAN+rVV10": -1.06, "CCSD(T) on a cluster": -0.8, "HSE06-D3(BJ)": -1.16, "rev-vdW-DF2": -0.95, "RPBE": -0.51, "ωB97M-V": -0.86}], "agreement": {"margin": 0.03, "all methods but CCSD(T) on a cluster and RPBE": {"on_each_member's_sign": {"agree": 3, "disagree": 0}, "on_each_pair's_order": {"agree": 3, "disagree": 0}}, "all methods": {"on_each_member's_sign": {"agree": 2, "disagree": 1}, "on_each_pair's_order": {"agree": 3, "disagree": 0}}, "HSE06-D3(BJ) against r²SCAN+rVV10": {"on_each_member's_sign": {"agree": 3, "disagree": 0}, "on_each_pair's_order": {"agree": 3, "disagree": 0}, "mean_difference": -0.14, "mean_absolute_difference_as_percent_of_the_mean_size": 17.0, "mean_absolute_difference_in_changes_between_members_as_percent_of_their_mean_size": 14.9}, "rev-vdW-DF2 against r²SCAN+rVV10": {"on_each_member's_sign": {"agree": 3, "disagree": 0}, "on_each_pair's_order": {"agree": 3, "disagree": 0}, "mean_difference": 0.0833, "mean_absolute_difference_as_percent_of_the_mean_size": 10.1, "mean_absolute_difference_in_changes_between_members_as_percent_of_their_mean_size": 12.8}, "ωB97M-V against r²SCAN+rVV10": {"on_each_member's_sign": {"agree": 3, "disagree": 0}, "on_each_pair's_order": {"agree": 3, "disagree": 0}, "mean_difference": 0.14, "mean_absolute_difference_as_percent_of_the_mean_size": 17.0, "mean_absolute_difference_in_changes_between_members_as_percent_of_their_mean_size": 27.7}, "CCSD(T) on a cluster against r²SCAN+rVV10": {"on_each_member's_sign": {"agree": 3, "disagree": 0}, "on_each_pair's_order": {"agree": 3, "disagree": 0}, "mean_difference": 0.187, "mean_absolute_difference_as_percent_of_the_mean_size": 22.7, "mean_absolute_difference_in_changes_between_members_as_percent_of_their_mean_size": 31.9}, "RPBE against r²SCAN+rVV10": {"on_each_member's_sign": {"agree": 2, "disagree": 1}, "on_each_pair's_order": {"agree": 3, "disagree": 0}, "mean_difference": 0.603, "mean_absolute_difference_as_percent_of_the_mean_size": 73.3, "mean_absolute_difference_in_changes_between_members_as_percent_of_their_mean_size": 21.3}}}, {"quantity": "the reaction energy, in eV", "methods_and_checks": ["Plane-wave PAW DFT on slabs in the DFT code, with no zero-point terms. A learned potential proposed the structures, r²SCAN+rVV10 converged them, and any other method is a single point on those. This sort of step hasn't been checked against measurements. Where 17 of our saddles' energies from the gas were set against experiments, mostly for small molecules on silicon and metals, r²SCAN+rVV10 was off by 0.38 eV on average (70% of their mean size), and too low in 16. On the same structures the error was 0.30 eV (55%) in rev-vdW-DF2, 0.28 eV (51%) in RPBE. RPBE has no dispersion term, so can put a state that dispersion binds, as it does a large adsorbed molecule, far too high. The methods' agreement is therefore also counted without it. A value “on a cluster” is a hybrid's on the slab, corrected to the named method on a cluster that is cut from it, and so isn't independent of that hybrid's."], "members": [{"member": "SiCl₂(g) + H* → SiHCl₂*", "r²SCAN+rVV10": -1.66, "CCSD(T) on a cluster": -1.56, "HSE06-D3(BJ)": -1.83, "rev-vdW-DF2": -1.38, "RPBE": -0.7, "ωB97M-V": -1.45}, {"member": "SiHCl(g) + H* → SiH₂Cl*", "r²SCAN+rVV10": -2.17, "CCSD(T) on a cluster": -1.98, "HSE06-D3(BJ)": -2.29, "rev-vdW-DF2": -1.9, "RPBE": -1.37, "ωB97M-V": -1.91}, {"member": "SiH₂(g) + H* → SiH₃*", "note": "Its own record lists a doubt.", "r²SCAN+rVV10": -2.64, "CCSD(T) on a cluster": -2.41, "HSE06-D3(BJ)": -2.73, "rev-vdW-DF2": -2.42, "RPBE": -2.0, "ωB97M-V": -2.36}], "agreement": {"margin": 0.03, "all methods but CCSD(T) on a cluster and RPBE": {"on_each_member's_sign": {"agree": 3, "disagree": 0}, "on_each_pair's_order": {"agree": 3, "disagree": 0}}, "all methods": {"on_each_member's_sign": {"agree": 3, "disagree": 0}, "on_each_pair's_order": {"agree": 3, "disagree": 0}}, "HSE06-D3(BJ) against r²SCAN+rVV10": {"on_each_member's_sign": {"agree": 3, "disagree": 0}, "on_each_pair's_order": {"agree": 3, "disagree": 0}, "mean_difference": -0.127, "mean_absolute_difference_as_percent_of_the_mean_size": 5.9, "mean_absolute_difference_in_changes_between_members_as_percent_of_their_mean_size": 8.2}, "rev-vdW-DF2 against r²SCAN+rVV10": {"on_each_member's_sign": {"agree": 3, "disagree": 0}, "on_each_pair's_order": {"agree": 3, "disagree": 0}, "mean_difference": 0.257, "mean_absolute_difference_as_percent_of_the_mean_size": 11.9, "mean_absolute_difference_in_changes_between_members_as_percent_of_their_mean_size": 6.1}, "ωB97M-V against r²SCAN+rVV10": {"on_each_member's_sign": {"agree": 3, "disagree": 0}, "on_each_pair's_order": {"agree": 3, "disagree": 0}, "mean_difference": 0.25, "mean_absolute_difference_as_percent_of_the_mean_size": 11.6, "mean_absolute_difference_in_changes_between_members_as_percent_of_their_mean_size": 7.1}, "CCSD(T) on a cluster against r²SCAN+rVV10": {"on_each_member's_sign": {"agree": 3, "disagree": 0}, "on_each_pair's_order": {"agree": 3, "disagree": 0}, "mean_difference": 0.173, "mean_absolute_difference_as_percent_of_the_mean_size": 8.0, "mean_absolute_difference_in_changes_between_members_as_percent_of_their_mean_size": 13.3}, "RPBE against r²SCAN+rVV10": {"on_each_member's_sign": {"agree": 3, "disagree": 0}, "on_each_pair's_order": {"agree": 3, "disagree": 0}, "mean_difference": 0.8, "mean_absolute_difference_as_percent_of_the_mean_size": 37.1, "mean_absolute_difference_in_changes_between_members_as_percent_of_their_mean_size": 32.7}}}]}